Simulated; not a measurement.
{"formula": "EuAg2Zn3", "space_group": "P6/mmm", "property": "Mössbauer parameters", "of": {"nucleus": "151Eu"}, "method": {"name": "r²SCAN", "program": "dft", "known_error": "In our tests its isomer shifts missed 26 measured ones by 1.3 mm/s on average, of a range of 14."}, "notes": ["The parameters are for atoms at rest. Velocities are for the γ ray of 21.54 keV. The coupling is eQVzz, for the ground level's tabulated quadrupole moment Q of +903 mb (Stone, IAEA, INDC(NDS)-0833, 2021).", "The isomer shift is against EuF₃, from the density at the nucleus by a straight line that is fitted to the measured shifts of 26 sites. It spreads the shifts of Eu(II) about half as widely again as they are measured. For Eu(III) it has held only in oxides and a fluoride. Beside Cl and Br, r²SCAN left that ion partly divalent, and its shift 4 mm/s too low. We haven't compared this nucleus's calculated couplings with measured ones.", "Spin–orbit coupling is left out, which can move the gradients at and beside Eu. In our tests it moved some heavy elements' by next to nothing, and Bi's in Bi₂Se₃ by over half.", "The gradients are those of the magnetic state, whose order, uneven filling of the orbitals or slight distortion can give a site a gradient or an asymmetry that the structure's symmetry forbids.", "In a metal, Eu that is really trivalent or of intermediate valence can come out too nearly divalent, with a shift that is several mm/s too low.", "The remaining notes are on the crystal's structure and ground state.", "r²SCAN puts Eu's filled 4f levels too high, which narrows the gap of a compound of divalent Eu or closes it, and its volume can be 5% too small.", "r²SCAN can choose the wrong magnetic order in a metal."], "caution": "The crystal's structure or ground state is in some doubt; see the notes after the results.", "structure": {"cell": {"a": 5.44, "c": 4.442}, "sites": [["Eu", "1a", 0, 0, 0], ["Ag", "2c", "1/3", "2/3", 0], ["Zn", "3g", 0.5, 0, 0.5]], "relaxed_in": "r²SCAN", "starting_structure": "a calculated one from the Open Quantum Materials Database"}, "values": {"sites": {"Eu": {"isomer_shift_mm_per_s": -8.6, "quadrupole_coupling_mm_per_s": 9.35, "Vzz_1e21_V_per_m2": 7.44, "asymmetry": 0, "Vzz_axis": "along c"}}}, "ground_state": {"method": "r²SCAN", "program": "dft", "energy_above_hull_meV_per_atom": 1, "magnetic_order": "ferromagnetic", "kind_of_order_is_decided_in_this_method": false}, "notes_on_the_results": {"notes": ["No hyperfine field is given, since in our tests at Eu and Gd its contact part was 3 to 8 times the whole measured field.", "The remaining notes are on the crystal's structure and ground state.", "The magnetic order is undecided, since the lowest states are too close to rank with confidence."]}, "run_times": {"this_property": ["r²SCAN single point with electric field gradients, 2 runs (6 atoms, spin-polarised): 52 s (4,275 k-points) and 54 s (2,016 k-points) on 16 vCPUs (Intel Xeon)."]}}